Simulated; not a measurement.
{"formula": "ZnWO4", "space_group": "P2/c", "property": "the bulk modulus, at the volume where the RPA's energy is least", "method": {"name": "the RPA on the bulk modulus, starting from the crystal as relaxed in r²SCAN", "program": "VASP 6.6.1; our DFT code", "by_quantity": ["bulk modulus: RPA"], "in_general": "Exact exchange plus correlation in the random-phase approximation (RPA), on r²SCAN's orbitals, at five volumes, without vibrations. The ground state's own method gives the curve's shape. Against measurements listed by Goldzak et al. (2022) and Levämäki et al. (2014), it missed on average by 2% for seven simple insulators, 4% for ten nonmagnetic transition metals and 7% for five soft metals. r²SCAN missed by 3, 8 and 6%. VASP gives the exchange and correlation energies, or our DFT code for a soft metal, and in a check the other repeats them. Our own scripts choose the cells, combine and extrapolate the runs, and fit the curve.", "caveats": ["VASP freezes the 4f shell of W, which can tilt the RPA's energy with the volume. In our tests at two volumes 15% apart, VASP favoured the smaller more than a second program, our DFT code, did, by 25 meV per atom in HfO₂, 11 in KTaO₃ and 15 in WO₃.", "The error allows for that.", "The error is judged from the energies' scatter and their changes with the settings, and from the error of the volume, on which a modulus depends steeply. It leaves out the RPA's own error."]}, "notes": ["VASP calculated the energy by the RPA, with exact exchange, on r²SCAN's orbitals, at 8.97, 9.91, 10.96, 12.11 and 13.38 Å³ per atom. The cell's shape changes as it does under a slight pressure in r²SCAN. At each volume, r²SCAN relaxed the atoms.", "VASP freezes the 4f shell of W, which can tilt the RPA's energy with the volume. In our tests at two volumes 15% apart, VASP favoured the smaller more than a second program, our DFT code, did, by 25 meV per atom in HfO₂, 11 in KTaO₃ and 15 in WO₃. The error allows for that.", "The error is judged from the energies' scatter and their changes with the settings, and from the error of the volume, on which a modulus depends steeply. It leaves out the RPA's own error. The calculations went as far as 36 k-points."], "values": {"bulk_modulus_by_the_RPA_in_GPa": 144}, "structure": {"cell": {"a": 4.675, "b": 5.725, "c": 4.912, "beta": 90.57}, "sites": [["Zn", "2e", 0, 0.1797, 0.25], ["W", "2f", 0.5, 0.683, 0.25], ["O", "4g", 0.2438, 0.124, 0.5969], ["O", "4g", 0.2832, 0.394, 0.0635]], "relaxed_in": "r²SCAN", "starting_structure": "a measured one from the Crystallography Open Database"}, "notes_on_the_results": {"notes": ["Bulk modulus by the RPA: 144 ± 15 GPa, at zero pressure and without vibrations. That is at 11.05 Å³ per atom, where its energy is least.", "From the same cells r²SCAN gives 150 GPa, at its own 10.96 Å³ per atom. The two methods' own moduli differ by no more than the error, so this doesn't settle which is the larger.", "At those volumes the RPA's energy lies 291, 70, 0, 38 and 108 meV per atom above the lowest of them, and r²SCAN's figures are 272, 62, 0, 43 and 117.", "r²SCAN's curve is scaled and tilted to fit the RPA's energies, which scatter about it by 2.3 meV per atom. The symmetry is kept, so nothing here tests whether the crystal is stable."], "on_the_method": {"uncertainty_of_the_calculation": {"bulk modulus": "15 GPa"}}}, "run_times": {"this_calculation": ["Our DFT code, r²SCAN relaxation in a fixed cell, 9 runs (12 atoms, 300 k-points): from 12 s (2 steps) to 2.3 min (7 steps) on 16 vCPUs, summing to 8.7 min."]}}